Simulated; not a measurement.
{"formula": "RhSi", "space_group": "P2_1/c", "property": "relaxed structure and ground state", "method": {"name": "r²SCAN+rVV10", "program": "dft", "in_general": "The crystal is relaxed with density functional theory in a plane-wave PAW code, using r²SCAN+rVV10, with spin. That is r²SCAN, a meta-GGA functional, with the nonlocal rVV10 term for dispersion forces. DFT starts from a learned potential's guess (PET-MAD or PET-OMat) where that lies near the starting structure, and from the starting structure too where the guess goes far. A few collinear magnetic orders are tried wherever a moment survives, and the relaxation keeps the starting symmetry unless such an order lowers it. All this is at 0 K, for perfectly ordered crystals, without zero-point energy, spin–orbit coupling or a Hubbard U."}, "structure": {"cell": {"a": 4.557, "b": 4.566, "c": 5.557, "beta": 115.28}, "sites": [["Rh", "4e", 0.1998, 0.1441, 0.3823], ["Si", "4e", 0.287, 0.6464, 0.5586]], "relaxed_in": "r²SCAN+rVV10", "starting_structure": "a measured one from the Crystallography Open Database", "before_relaxation": {"space_group": "P2_1/c", "cell": {"a": 4.588, "b": 4.568, "c": 5.535, "beta": 115.92}, "sites": [["Rh", "4e", 0.1994, 0.1499, 0.3994], ["Si", "4e", 0.303, 0.638, 0.606]]}}, "values": {"volume_Å3_per_atom": 13.07, "density_g_per_cm3": 8.32, "formation_energy_eV_per_atom": -0.831, "cohesive_energy_eV_per_atom": 6.15, "band_gap_eV": 0.0, "magnetic_order": "none"}, "measured": ["Measured at an unlisted temperature: a = 4.588 Å, b = 4.568 Å, c = 5.535 Å and β = 115.92° (Schellenberg et al., Journal of the Less-Common Metals 109, 261, 1985; COD 1540903). The relaxed volume is 0.2% larger. In the measured cell, the relaxed fractional coordinates put every atom within 0.25 Å of its measured place."], "notes_on_the_results": {"notes": ["Relaxed RhSi: space group P2_1/c, 8 atoms in the primitive cell, 13.07 Å³ per atom, 8.32 g/cm³", "Neighbours: Rh has 7 Si (6 at 2.40 to 2.56 and 1 at 2.99 Å) and 6 Rh at 2.81 to 2.97 Å. Si has 7 Rh (6 at 2.40 to 2.56 and 1 at 2.99 Å) and 4 Si (1 at 2.66, 1 at 2.76 and 2 at 2.94 Å).", "DFT ends in this structure both from the starting structure and from a learned potential's guess.", "Formation energy: −0.831 eV per atom, from fcc Rh (space group Fm-3m) and Si (space group Fd-3m).", "Cohesive energy: 6.15 eV per atom, from free atoms. The elements' own are Rh 5.82, Si 4.82. The calculated values leave out spin–orbit coupling, which lowers the cohesive energy of this crystal by 0.10 eV per atom, to 6.05. That estimate has only the changes in the elements' own cohesive energies.", "Magnetism: no moments. No lower state came from starting with parallel spins.", "Band gap (r²SCAN+rVV10): none, as the valence and conduction bands overlap, by at least 0.41 eV. The density of states at the Fermi level, averaged over about 0.1 eV, is 0.07 per eV per atom."]}, "run_times": {"this_calculation": ["r²SCAN+rVV10 single point, 3 runs (8 atoms): from 7 s (336 k-points, light settings) to 9 s (100 k-points, spin-polarised) on 4 vCPUs (AMD EPYC), summing to 25 s.", "r²SCAN+rVV10 single point, 3 runs (8 atoms): from 5 s to 8 s (both of those: 336 k-points, spin-polarised, light settings) on 16 vCPUs, summing to 19 s.", "r²SCAN+rVV10 relaxation, 2 runs (8 atoms, 6 steps): 12 s (150 k-points) and 25 s (350 k-points) on 16 vCPUs (Intel Xeon).", "r²SCAN+rVV10 single point with band energies, 3 runs (8 atoms, 420 k-points): from 7 s (bands at 28 k-points) to 38 s (bands at 1,982 k-points) on 16 vCPUs, summing to 53 s.", "r²SCAN+rVV10 single point with band energies (8 atoms, 420 k-points, bands at 22 k-points): 11 s on 4 vCPUs (AMD EPYC).", "Together these used 31 vCPU-minutes."]}}